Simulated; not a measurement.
{"formula": "CsOH·3H2O", "space_group": "P2_1/c", "property": "point defect", "of": {"defect": "K on Cs's site"}, "method": {"name": "HSE06 supercell at one k-point, with the atoms held where r²SCAN+rVV10 left them after a search in PBEsol, and corrected for its size", "program": "VASP 6.6.1, with our DFT code for the band gap and the permittivities, and pydefect 0.10.1 for the correction", "known_error": "This sort of defect wasn't checked systematically, but donors' levels deeper than 0.1 eV were 0.3 eV from measured ones on average, and anion vacancies' 0.5 eV; it binds localised holes less deeply than our study in r²SCAN, by up to 2 eV in the widest gaps."}, "notes": ["Charges from +2 to −2 were calculated, in a supercell of 96 atoms whose images lie 10.4 Å apart. There, at one mean-value k-point, away from Γ, VASP relaxed 15 defect structures with PBEsol, and then, with r²SCAN+rVV10, the best at each charge that the defect held. A relaxation stops, often at its first step in the second functional, once it is predicted to gain under 4 meV more in the first or 8 meV in the second, and that gain is counted. One that runs out of steps may have up to 50 meV left. The size correction (after Kumagai and Oba) uses a static permittivity of 6.7 to 7.7 by axis.", "An electron that might trap itself beside it wasn't sought. Only the nearest neighbours are listed, so longer bonds may be left out.", "The remaining notes are on the crystal's structure and ground state.", "The gap in r²SCAN+rVV10 is typically 20 to 30% too narrow, by our tests."], "caution": "Some of these results are doubtful; see the notes after them.", "structure": {"cell": {"a": 8.597, "b": 5.923, "c": 12.125, "beta": 127.78}, "sites": [["Cs", "4e", 0.1822, 0.1578, 0.2428], ["O", "4e", 0.002, 0.7067, 0.0973], ["O", "4e", 0.2696, 0.6281, 0.4361], ["O", "4e", 0.3042, 0.5345, 0.111], ["O", "4e", 0.4957, 0.1831, 0.1369], ["H", "4e", 0.1129, 0.1207, 0.4807], ["H", "4e", 0.1152, 0.6448, 0.1048], ["H", "4e", 0.3013, 0.6491, 0.0518], ["H", "4e", 0.3419, 0.5129, 0.5102], ["H", "4e", 0.3532, 0.6577, 0.4073], ["H", "4e", 0.4294, 0.6295, 0.263], ["H", "4e", 0.4235, 0.1724, 0.6268]], "relaxed_in": "r²SCAN+rVV10", "starting_structure": "a measured one from the Crystallography Open Database"}, "values": {"host_band_gap_eV": 6.51, "stable_charges": [1, 0], "transition_levels": [{"charges": "+1/0", "above_valence_band_eV": 0.69, "below_conduction_band_eV": 5.82}]}, "ground_state": {"method": "r²SCAN+rVV10", "program": "our DFT code", "energy_above_hull_meV_per_atom": 0, "magnetic_order": "none"}, "notes_on_the_results": {"notes": ["VASP then ran HSE06 on two of the defect's structures and on the perfect cell, with the atoms held. Those are the states that were stable in r²SCAN or might become so, and the hybrid hasn't tested any other charge. The valence-band top is the perfect cell's highest level, moved by r²SCAN's step from its k-point to the true top, and the gap of 6.5 eV is HSE06's by our DFT code.", "As the Fermi level rises through the gap, the defect's charge goes from +1 to 0. (+1/0) lies 0.69 eV above the valence-band top and 5.82 eV below the conduction-band bottom. No negative state was found to be stable in the gap.", "Counting from the valence-band top, the study from r²SCAN+rVV10's energies, in the same gap, has (+1/0) at 1.90 eV. That study's energy at a charge of +1 isn't plain r²SCAN's, whose self-interaction tends to spread a carrier. The trapped hole's energy is taken from its orbital, as calculated in the same structure without that carrier.", "At a charge of 0, it has 8 O at 2.71 to 3.86 Å and 10 H at 2.96 to 3.89 Å, where Cs had 11 O at 3.05 to 3.71 Å and 18 H at 3.14 to 3.71 Å (of which 3 O are now 3.87 to 4.15 Å away and 8 H are now 3.58 to 3.99 Å away), and lies 0.5 Å off the site. At a charge of +1, with one unpaired electron and 90% of the atoms' spin on one O, it has 7 O at 2.75 to 3.67 Å and 11 H at 2.79 to 3.90 Å, where Cs had 11 O at 3.05 to 3.71 Å and 18 H at 3.14 to 3.71 Å (of which 4 O are now 3.78 to 4.10 Å away and 7 H are now 3.59 to 3.94 Å away), and lies 0.5 Å off the site, and one H atom has moved 0.7 Å away from the defect's site.", "At a charge of +1, HSE06 leaves a force of 0.8 eV/Å, net of any in the perfect cell, on an atom, so that state might gain up to some tenths of an eV by relaxing. With self-interaction taken out, the study in r²SCAN traps a hole 1.90 eV from the valence-band top, at a charge of +1. Methods can differ by half an eV or more on such a carrier, even on one structure.", "HSE06 often makes so wide a gap too narrow, by a few tenths of an eV or, in the widest, by over 2 eV, so levels may lie further from one edge or both than is given, and one just inside the true gap may be missed.", "The remaining notes are on the crystal's structure and ground state.", "Its volume ends 6% smaller than in the measured structure from which it began. The calculation leaves out thermal and zero-point expansion."]}, "run_times": {"this_property": ["Our DFT code, r²SCAN single point, 2 runs (48 atoms): 7 s (24 k-points) and 13 s (80 k-points) on 16 vCPUs (AMD EPYC).", "Our DFT code, r²SCAN single point with band energies, 2 runs (48 atoms, 24 k-points): 8 s (bands at 21 k-points) and 16 s (bands at 72 k-points) on 16 vCPUs (AMD EPYC).", "Our DFT code, HSE06 single point with band energies (48 atoms, 12 k-points, bands at 2 k-points): 1.9 min on 16 vCPUs (AMD EPYC).", "Our DFT code, r²SCAN single point with band energies (48 atoms, 48 k-points, bands at 4 k-points): 9 s on 16 vCPUs (AMD EPYC).", "Our DFT code, r²SCAN DFPT Γ-point phonons, permittivity and Born charges with their ground state (48 atoms, 24 k-points, further k-points of its own for the field's response): 74 s on 16 vCPUs (AMD EPYC).", "pydefect, finite-size charge corrections, 23 runs: 2 to 5 s each on 4 vCPUs, summing to 68 s.", "Its runs, timed or not, include those on the perfect crystal, and the semilocal search for the defect's structures."]}}